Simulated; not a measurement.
{"film": "amorphous InGaZnO₄ of low density (5.24 g/cm³)", "defect": "one added H", "series": "Added H atoms in amorphous InGaZnO₄ of low density (5.24 g/cm³), from site to site", "method": "Plane-wave PAW DFT in our DFT code, at the one k-point (¼, ¼, ¼) and at the film's own fixed lattice. r²SCAN found the structures, with the middle of a smooth cutoff at 330 eV in the searches and then at 540 eV. HSE06, DD-PBE0 and HISS are single points at those structures, at 510 eV. DD-PBE0 has 1/ε∞ = 0.307 of exact exchange, by the film's calculated ε∞, and HISS is a double range-separated hybrid. An even number of electrons was relaxed without spin, and then tested for a lower magnetic state in r²SCAN, but in the hybrids only at saddles with a narrow gap. \"HSE06, relaxed\" is no single point, but has each structure converged again in HSE06. At each charge DFT relaxed starting structures about the site, and for a full shell that stayed there a learned potential proposed more. The lowest form at the site was taken, which needn't be the lowest in the cell. Where hops were searched, it then settled, step by step, into any lower minimum that it reaches with its electrons kept, either over less than 0.2 eV or, if that minimum is no hop away, by a way no higher than its lowest hop. Values are for the settled form unless they say otherwise. H was searched throughout one sphere, of radius 3.5 Å about an O, so its forms lie at different places. At +1 it's a hydroxyl. At −1 it was searched as H⁻ on metal, and separately as a hydroxyl beside two electrons that metals trap within 4.2 Å of the H, and a level takes the lower of those in each method unless it says otherwise. That second search mostly began by drawing two metals together as the O between them made way. It had no learned potential, hops or settling, so how fast its form arises is unknown, and charge 0 wasn't started from it. A formation energy has the Fermi level at the conduction edge, counts O from ½O₂ and H from ½H₂ at rest, and has Kumagai and Oba's correction for a charge's images. A level (q/q′) is the Fermi level at which those charges tie. Levels are counted from the same method's conduction edge in the perfect cell, with its atoms at rest, so a negative one is in the gap and a positive one in the band. That edge is at Γ, from a 2×2×2 mesh. Electrons that spread over more than a quarter of the atoms are the band's, and give no value. Atoms' shares and charges, lengths and harmonic wavenumbers are r²SCAN's. A free energy adds the ideal gas and three modes for each atom that comes or goes, and no other change in the film's vibrations or edges. To see whether the glass itself had relaxed, each full shell's form was undone, with any missing O put back in the best of up to 25 holes. A form one hop away wasn't, and may include such a gain. It's the end of one of the lowest few hops, and others may end lower. In, Ga and Zn count as bonded to O within 2.65, 2.35 and 2.5 Å, and to H within 2.45, 2.2 and 2.25. A bond to O is broken or made if it passes that by 0.15 Å on both sides. Coordinates are in Å from the O, the vacant site, the H or the middle of two H.", "film's_making": "The film is modelled by 8 cubic, periodic and stoichiometric cells of 168 atoms, with no surface and no hydrogen of their own. A learned potential cooled each from a melt, at 10 K/ps from 1,900 to 700 K, in a swollen box that it then released, which left it less dense, with wider voids. r²SCAN relaxed the cells to zero pressure, though a cube keeps a shear stress of about 1 GPa, and aged them: it put a vacancy (neutral, and +2) or a proton at each O, or a hydride beside each metal atom, relaxed, undid that and relaxed again, and kept any form that was over 0.04 eV lower with no O–O or metal–metal bond. A wider search can still find lower ones. A sputtered or ALD film isn't made so, and its structure may differ.", "known_errors": "At 34 sites r²SCAN's search was repeated with twice the effort and another seed. Of their 60 forms, 49 kept their energy within 0.05 eV. Seven came out lower, by up to 0.4 eV (about 30% of r²SCAN's gap), and four higher, by up to 0.75. Forms in five compositions were relaxed again in cells eight times as large, in r²SCAN at the lower cutoff and with no new search. Some bare vacancies then gave their electrons to the band, and fell by 0.4 to 1.5 eV (30% of r²SCAN's gap or more), so the small cell can hold forms that a film wouldn't. They were all three neutral ones whose filled level lay within 0.3 eV of the conduction edge, three of 13 from there to 0.7, and seven of nine at +1 within 0.6, but none of 13 deeper forms. With electrons kept at the defect, 39 levels moved by 0.05 eV (root mean square; 4% of that gap), and 81 formation energies by 0.06, but 20 others, in which more than five atoms move over 0.5 Å, by 0.18 (15%). At the same structures, 16 r²SCAN levels differed in VASP by 0.04 eV, and 40 formation energies by 0.07 (root mean squares; 3 and 5% of the gap). From each method's conduction edge, 29 levels lay on average 0.57 eV higher in r²SCAN than in the RPA with G₀W₀'s edge, and 0.40 higher in HSE06 (19 and 14% of G₀W₀'s gap). DD-PBE0's and HISS's differed from the RPA's by 2 and 5% of it (root mean squares), though their gaps are 17% wider. Those tests were made before the hydroxyl was searched at −1. With about twice the starts its energy stayed within 0.05 eV at 17 of 24 sites, fell at six, by up to 0.3 eV (about 25% of r²SCAN's gap), and rose at one, by 0.4. A site then also starts from the whole cell's other minima, which lowered about one in eight, by a median of 0.3 eV and up to 1.2. Others may be missed by as much. In cells eight times as large, 20 forms with two electrons trapped beside one H were relaxed again too. Five of the nine whose filled level lay over r²SCAN's conduction edge or within 0.3 eV of it gave them to the band, but none of 11 deeper ones. With their electrons kept, their levels moved by 0.05 eV (root mean square; 3% of r²SCAN's gap). With the hydroxyl, 13 r²SCAN levels differed in VASP by 0.02 eV (2% of the gap), and 11 lay on average 0.57 eV over the RPA's, HSE06's 0.36 over, DD-PBE0's 0.04 under and HISS's 0.06 over (19, 12, 1 and 2% of G₀W₀'s gap). The correction for images puts its whole charge at the H, which by a model of two point charges lowers its level by about 0.02 eV.", "lab_check": "We found no measured thermodynamic level or formation energy of this defect in an amorphous film, so those and their trends with composition are unchecked. r²SCAN and HSE06 make H a shallow donor in crystalline ZnO, In₂O₃ and β-Ga₂O₃, as H or muonium is observed to be, while DD-PBE0 and HISS put its (+1/−1) level 0.3 eV under β-Ga₂O₃'s conduction edge. In dense amorphous InGaZnO₄ each method makes the lowest H⁺ stabler than the lowest H⁻ up to the conduction edge, in all eight cells, and in HSE06 no neutral atom was stable at any of 58 sites, as measured carriers and muons imply. A hydroxyl beside two trapped electrons, which was searched after that check, is stabler than the cell's lowest H⁺ at the edge in one of them in DD-PBE0 and HISS, and in none in r²SCAN or HSE06. With no bar set, H⁻'s filled level there (at the 50 or so sites where it stood out from the valence band) was on average 27% shallower in HSE06 than a measured state that grows with H but may be OH's, and 3 to 6% deeper in HISS and DD-PBE0. Five of hydrogen's harmonic wavenumbers in crystalline ZnO and In₂O₃ were 5.3% from measured ones in r²SCAN (root mean square, with the stretches' anharmonicity taken out), which just misses our bar of 5%. HSE06's gap of amorphous InGaZnO₄ is 21% under measured ones, and DD-PBE0's and HISS's are 8 to 9% over.", "cell": {"atoms": "In24 Ga24 Zn24 O96", "side_Å": 13.43, "film's_density_g/cm³": 5.24}, "site": "cell 7, site 142, an O that was chosen at random, apart from its cell's others", "cell's_gap_eV": {"r²SCAN": 1.35, "HSE06": 2.48, "DD-PBE0": 3.72, "HISS": 3.36, "HSE06, relaxed": 2.5}, "calculated_static_permittivity_in_the_correction": 10.0, "charges": [{"charge": "+1", "starting_structures": "55, of which 11 went to another place or bonding", "hydrogen_is": "a hydroxyl", "hydrogen": [{"nearest_O_Å": 0.982, "next_O_Å": 2.01, "between_those_O_Å": 2.98, "nearest_O's_metals": "Ga at 1.86 Å (4 O), Zn at 1.92 Å (4 O)", "Bader_charge_e": 0.62}], "from_the_chosen_site_Å": 3.71, "film's_change": {"furthest_move": "In by 1.19 Å", "move_over_0.5_Å": "1 In, 1 Zn and 3 O", "bonds_broken": "1 In–O and 1 Zn–O", "bonds_made": "1 In–O and 1 Zn–O"}, "atoms_within_3.5_Å_xyz": "H 0.00 0.00 0.00; O 0.43 -0.50 -0.73; O -1.12 1.17 1.20; Ga -0.92 -1.24 -1.79; Zn 1.85 0.66 -1.32; O 1.05 2.43 -0.36; O -2.41 -0.99 -0.79; O 1.13 0.92 2.56; In -2.97 0.46 0.64; O 2.55 -1.30 1.30; Ga -0.65 1.08 3.02; Ga 1.61 -0.82 2.79; In -0.20 3.18 1.18", "H's_wavenumbers_cm⁻¹": [3422, 1147, 734], "formation_energy_eV": {"r²SCAN": -0.9, "HSE06": -0.65, "DD-PBE0": -0.11, "HISS": -0.26, "HSE06, relaxed": -0.61}, "of_which_the_images'_correction_in_r²SCAN_eV": 0.13, "to_add_for_a_free_energy_eV": {"for its H, against 0.05 bar of H₂": {"100 °C": 0.45}}}, {"charge": "0", "searched_without": "any start from the hydroxyl beside trapped electrons, which with one electron may be a form too, and the lowest", "starting_structures": "2, of which 2 gave electrons to the conduction band", "no_form": "r²SCAN found none here, and the hybrids weren't tried."}, {"charge": "−1", "searched_as": "H⁻ on metal", "starting_structures": "45, of which 7 went to another place or bonding and 2 gave electrons to the conduction band", "hydrogen_is": "H on metal", "hydrogen": [{"nearest_O_Å": 2.785, "its_metals": "In at 1.79 Å (4 O)", "Bader_charge_e": -0.42}], "from_the_chosen_site_Å": 3.03, "film's_change": {"furthest_move": "In by 1.06 Å", "move_over_0.5_Å": "1 In, 4 O and 1 Zn", "bonds_broken": "2 In–O and 1 Zn–O", "bonds_made": "3 In–O"}, "atoms_within_3.5_Å_xyz": "H 0.00 0.00 0.00; In 0.60 -1.05 1.32; O 1.71 0.69 2.09; In 1.80 -0.97 -1.89; O -1.56 -2.09 1.01; O 1.89 -2.12 -0.06; O -1.02 0.55 2.75; O 2.68 0.80 -1.11; Ga 0.32 1.82 2.37; O -0.28 2.91 0.97; O -0.01 -1.99 -2.42; Zn -2.02 2.47 0.10; O -3.04 0.95 0.47; In -2.64 -0.52 1.91; Zn 3.05 1.22 0.82", "H's_wavenumbers_cm⁻¹": [1505, 681, 563], "highest_filled_Kohn–Sham_level_with_over_8%_on_H,_where_near_or_over_the_valence_edge_eV": {"r²SCAN": -1.21, "HSE06": -2.1, "DD-PBE0": -3.29, "HISS": -2.87, "HSE06, relaxed": -2.14}, "formation_energy_eV": {"r²SCAN": 1.05, "HSE06": 0.84, "DD-PBE0": 0.29, "HISS": 0.43, "HSE06, relaxed": 0.81}, "of_which_the_images'_correction_in_r²SCAN_eV": 0.13}, {"charge": "−1", "searched_as": "a hydroxyl beside two trapped electrons", "starting_structures": "88, of which 36 went to another place or bonding, 18 gave electrons to the conduction band and 4 trapped their charge elsewhere in the film", "hydrogen_is": "a hydroxyl", "hydrogen": [{"nearest_O_Å": 0.969, "next_O_Å": 2.25, "between_those_O_Å": 3.13, "nearest_O's_metals": "In at 2.18 Å (3 O), In at 2.38 Å (6 O), In at 2.42 Å (5 O)", "Bader_charge_e": 0.57}], "trapped_electrons": {"of_the_highest_filled_level": "In with 3 O has 18% (and gains 0.68 e), In with 4 O has 10% (and gains 0.43 e)", "closest_of_those_metals": "In–In at 2.67 Å, against 3.00 in the perfect film"}, "from_the_chosen_site_Å": 2.37, "film's_change": {"furthest_move": "O by 2.68 Å", "move_over_0.5_Å": "1 O and 1 In", "bonds_broken": "3 In–O and 1 Zn–O", "bonds_made": "2 In–O"}, "atoms_within_3.5_Å_xyz": "H 0.00 0.00 0.00; O -0.13 -0.96 0.01; O -0.51 2.05 0.76; O 2.23 0.23 -1.12; O 1.50 0.15 2.08; Ga -0.04 1.11 2.32; In -2.02 -1.43 0.98; In 1.42 -1.63 -1.68; In 1.13 -1.89 1.85; O -1.33 -0.22 2.58; Zn 2.77 0.75 0.73; Zn -2.39 1.77 -0.04; Ga 0.71 3.11 -0.24; O -3.24 0.16 0.30; Ga 1.64 1.16 -2.56; O 0.70 2.63 -2.02; O 1.76 -2.96 0.15", "H's_wavenumbers_cm⁻¹": [3673, 879, 662], "trapped_electrons'_Kohn–Sham_level_eV": {"r²SCAN": -0.63, "HSE06": -1.36, "DD-PBE0": -2.47, "HISS": -1.95, "HSE06, relaxed": -1.42}, "formation_energy_eV": {"r²SCAN": 0.33, "HSE06": 0.12, "DD-PBE0": -0.35, "HISS": -0.11, "HSE06, relaxed": 0.07}, "of_which_the_images'_correction_in_r²SCAN_eV": 0.09, "to_add_for_a_free_energy_eV": {"for its H, against 0.05 bar of H₂": {"100 °C": 0.44}}, "relaxed_at_+1,_in_r²SCAN_at_the_lower_cutoff": {"over_the_form_given_at_+1_eV": 0.02, "film's_furthest_atom_from_its_first_place_Å": 0.69}}], "level_(+1/−1)_from_the_conduction_edge_eV": {"r²SCAN": 0.62, "HSE06": 0.38, "DD-PBE0": -0.12, "HISS": 0.08, "HSE06, relaxed": 0.34}, "that_level_with_each_form_at_−1_eV": {"searched as H⁻ on metal": {"r²SCAN": 0.97, "HSE06": 0.75, "DD-PBE0": 0.2, "HISS": 0.35, "HSE06, relaxed": 0.71}, "searched as a hydroxyl beside two trapped electrons": {"r²SCAN": 0.62, "HSE06": 0.38, "DD-PBE0": -0.12, "HISS": 0.08, "HSE06, relaxed": 0.34}}, "stable_charge_at_the_conduction_edge,_before_any_hop": {"r²SCAN": "+1", "HSE06": "+1", "DD-PBE0": "−1", "HISS": "+1", "HSE06, relaxed": "+1"}, "those_methods_agree_on_it": false, "notes": ["At charge +1, it settled outside the places or the bonding that were searched, and the values are for where it went.", "In the first form at −1, the film doesn't go back once the defect is undone, but in r²SCAN stays 0.22 eV over where it began.", "In the second form at −1, a start whose charge was trapped further off, and so doesn't count as this defect's, lay 0.4 eV lower in the search.", "In the second form at −1, the film doesn't go back once the defect is undone, but in r²SCAN stays 1.09 eV over where it began."], "note_on_the_runs": "A run of rough relaxations has up to four, with the time of all and the steps of the longest.", "run_times": ["rough r²SCAN relaxations of a search, in our DFT code, 32 runs (168 to 169 atoms): 51 to 728 s each on 8 vCPUs (AMD EPYC).", "relaxations with a learned potential, and not DFT, 2 runs (169 atoms): 7 to 8 s each on one shared H100.", "r²SCAN relaxation and single point, in our DFT code, 5 runs (168 to 169 atoms): 243 to 873 s each on 8 vCPUs (AMD EPYC, Intel Xeon).", "single points in HSE06, DD-PBE0, HISS, with the search for lower states, in our DFT code, 3 runs (168 to 169 atoms): 39 to 51 s each on one H200.", "HSE06 relaxation and single point, in our DFT code, 3 runs (168 to 169 atoms): 22 to 26 s each on one H200.", "r²SCAN force constants by finite differences, in our DFT code, 3 runs (169 atoms): 244 to 517 s each on 8 vCPUs (AMD EPYC).", "the molecule H₂ in each method, in our DFT code (2 atoms): 47 s on one H200.", "rough r²SCAN relaxations of a search, in our DFT code, 24 runs (168 to 169 atoms): 178 to 2,390 s each on 4 vCPUs (AMD EPYC, Intel Xeon).", "single points in HSE06, DD-PBE0, HISS, with the search for lower states, in our DFT code (169 atoms): 42 s on one H100.", "HSE06 relaxation and single point, in our DFT code (169 atoms): 28 s on one H100.", "r²SCAN relaxation and single point, in our DFT code (168 atoms): 15 s on one H200.", "single points in r²SCAN, HSE06, DD-PBE0, HISS, with the search for lower states, in our DFT code (168 atoms): 134 s on one H200.", "single points in HSE06, with the search for lower states, in our DFT code (168 atoms): 38 s on one H200."]}